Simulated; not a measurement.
{"formula": "Co3Rh", "space_group": "Pmm2", "property": "band gap", "method": {"name": "HSE06, without phonons or spin–orbit coupling", "program": "dft", "known_error": "In our tests HSE06 closed several narrow gaps, of up to 0.3 eV, and an optical one of 0.75 eV. A zero can also be false where the real crystal has a lower symmetry."}, "notes": ["The remaining notes are on the crystal's structure and ground state.", "r²SCAN puts the magnetic metals Cr, Fe and Co too low in energy beside many of their compounds, so one that has been made can seem unstable, most of all where that element is among its competing phases.", "r²SCAN can give a metal moments that are too large, or that the real one lacks, and can choose the wrong order."], "caution": "The crystal's structure or ground state is in some doubt; see the notes after the results.", "values": {"band_gap_eV": 0.0}, "structure": {"cell": {"a": 2.685, "b": 4.073, "c": 4.311}, "sites": [["Co", "1a", 0, 0, 0], ["Co", "1b", 0, 0.5, 0.3636], ["Co", "1c", 0.5, 0, 0.4723], ["Rh", "1d", 0.5, 0.5, 0.8586]], "relaxed_in": "r²SCAN", "starting_structure": "a calculated one from the Alexandria database"}, "ground_state": {"method": "r²SCAN", "program": "dft", "energy_above_hull_meV_per_atom": 45, "band_gap_eV": 0.0, "magnetic_order": "ferromagnetic"}, "notes_on_the_results": {"notes": ["Neither spin has a gap at the Fermi level in HSE06.", "HSE06's result is from a start with a U on the d or f orbitals (but none in the result), which ends 1 meV per atom below the usual start, with no atom moved.", "The remaining notes are on the crystal's structure and ground state.", "Another structure of this formula, one built by analogy with a form of RhIr₃, in space group Pm-3m, lies 27 meV per atom below the crystal.", "The ground state leaves out spin–orbit coupling, which is strong on Rh, and can change or remove the moments, and with them the order and any gap."]}, "run_times": {"this_property": ["HSE06 single point with band energies (4 atoms, 432 k-points, bands at 9 k-points, spin-polarised): 7.5 min on 16 vCPUs (Intel Xeon).", "HSE06 single point (4 atoms, 432 k-points, spin-polarised): 69 s on 16 vCPUs (Intel Xeon).", "HSE06 single point with band energies (4 atoms, 432 k-points, bands at 9 k-points, spin-polarised): 76 s on 16 vCPUs (Intel Xeon).", "Together these used 2.6 vCPU-hours."]}}